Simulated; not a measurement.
{"formula": "Bi2Ge2Te5", "space_group": "R3m", "property": "vacancy", "of": {"defect": "Bi vacancy", "charge": 0}, "method": {"name": "r²SCAN+rVV10 supercell, relaxed in a fixed cell", "program": "dft", "known_error": "In 25 pure metals the vacancy's energy was 0.3 eV from the measured one on average and up to 1.1 eV off, and five vacancies other than O's in compounds with a gap were 0.2 to 1.1 eV too low; no alloy or metallic compound was checked, and of magnetic compounds only two oxides, whose O vacancies were 0.3 and 0.9 eV too high."}, "notes": ["Only the neutral defect was calculated, though in a crystal with a gap a charged one may cost less.", "An element's sites are numbered in the order in which the structure lists them.", "The values leave out spin–orbit coupling.", "The remaining notes are on the crystal's structure and ground state.", "Without spin–orbit coupling, the gap in r²SCAN+rVV10 of a compound of Pb, Bi or Po can be far wider than the real one, as it is in PbTe and Bi₂Te₃.", "With spin–orbit coupling a gap in r²SCAN+rVV10 is usually too narrow, so it needn't be nearer the real one than the gap without."], "caution": "The crystal's structure or ground state is in some doubt; see the notes after the results.", "values": {"formation_energy_with_its_atom_put_in_its_element_eV": null, "element_as": null, "change_of_net_moment_muB": null}, "structure": {"cell": {"a": 4.264, "c": 54.364}, "sites": [["Bi", "3a", 0, 0, 0], ["Bi", "3a", 0, 0, 0.4108], ["Ge", "3a", 0, 0, 0.1944], ["Ge", "3a", 0, 0, 0.5936], ["Te", "3a", 0, 0, 0.1099], ["Te", "3a", 0, 0, 0.2999], ["Te", "3a", 0, 0, 0.5025], ["Te", "3a", 0, 0, 0.7045], ["Te", "3a", 0, 0, 0.9013]], "relaxed_in": "r²SCAN+rVV10", "starting_structure": "a calculated one from the Alexandria database"}, "ground_state": {"method": "r²SCAN+rVV10", "program": "dft", "energy_above_hull_meV_per_atom": 48, "magnetic_order": "none"}, "notes_on_the_results": {"notes": ["Its energy isn't settled. The electrons or holes that it frees crowd the bands of so small a supercell, which can make its energy far too high. In a supercell of 63 atoms that repeats every 11.3 Å, the calculation gave −0.74 eV for the vacancy on Bi1, against rhombohedral Bi (space group R-3m). That is after 1.48 eV was taken off, by an estimate, for electrons or holes that crowd the bands. A lone vacancy's energy in this crystal may be very different, so nothing here counts as a value. A learned potential (PET-OMat) gave DFT its first guess. Ten further starting structures for DFT had a new bond between two of the vacancy's anions, or one anion moved into the empty site. Those gave no clearly lower form.", "The remaining notes are on the crystal's structure and ground state.", "Another structure of this formula, one from the Materials Project in space group P-3m1, lies 12 meV per atom below the crystal.", "Spin–orbit coupling takes the ground state's density of states at the Fermi level from 0.00 to 0.04 per eV per atom."]}, "run_times": {"this_property": ["The learned potential PET-OMat, relaxations of a supercell with a vacancy (62 atoms, 2 defect positions): 50 s on 16 vCPUs (AMD EPYC).", "r²SCAN+rVV10 relaxation in a fixed cell, 14 runs (8 k-points): from 90 s (62 atoms, 6 steps) to 4.9 min (62 atoms, 25 steps) on 16 vCPUs (AMD EPYC), summing to 31 min.", "r²SCAN+rVV10 single point, 30 runs: from 46 s (62 atoms, 8 k-points) to 2.0 min (62 atoms, 24 k-points) on 16 vCPUs (AMD EPYC), summing to 42 min.", "r²SCAN+rVV10 single point, 2 runs (9 atoms): 18 s (56 k-points) and 42 s (168 k-points) on 4 vCPUs (AMD EPYC).", "Together these used 20 vCPU-hours.", "Its runs, timed or not, include those on the perfect crystal, but not any shared ones behind its element's energy."]}}